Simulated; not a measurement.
{"formula": "Ba3U2SnS9", "space_group": "P-3m1", "property": "band gap", "method": {"name": "HSE06, without phonons or spin–orbit coupling", "program": "dft", "known_error": "We have no test on such magnets, and in our tests on four magnetic dioxides of actinides HSE06 missed the measured gap by 0.3 eV on average."}, "notes": ["Spin–orbit coupling, which is left out, splits a partly filled f shell, and may change this gap markedly.", "The remaining notes are on the crystal's structure and ground state.", "A partly filled 5f shell has several states in r²SCAN, and a calculation can end in one that is up to 0.1 eV per atom above the lowest, with another gap and another ranking of the magnetic orders.", "The ground state's moments on uranium are the spins alone, without the orbital moments that spin–orbit coupling brings. The real moments on uranium, and their order, may be quite different, or they may vanish.", "r²SCAN puts the filled 5f levels of uranium too high and the empty ones too low, so the real gap may be much wider than r²SCAN's.", "r²SCAN+rVV10 can choose the wrong magnetic order, or give one to a crystal that really has none."], "caution": "Some of these results are doubtful; see the notes after them.", "structure": {"cell": {"a": 7.304, "c": 8.958}, "sites": [["Ba", "1a", 0, 0, 0], ["Ba", "2d", "1/3", "2/3", 0.3416], ["U", "2d", "1/3", "2/3", 0.8272], ["Sn", "1b", 0, 0, 0.5], ["S", "3e", 0.5, 0, 0], ["S", "6i", 0.1664, 0.8336, 0.6663]], "relaxed_in": "r²SCAN+rVV10", "starting_structure": "a calculated one from the Alexandria database"}, "values": {"band_gap_eV": 0.95, "gap_type": "indirect", "valence_top_at": "Γ", "conduction_bottom_at": "K", "least_direct_gap_eV": 1.24, "least_direct_gap_at": "Γ", "band_gap_with_spin_orbit_eV": null}, "ground_state": {"method": "r²SCAN+rVV10", "program": "dft", "energy_above_hull_meV_per_atom": 91, "band_gap_eV": 0.58, "band_gap_with_spin_orbit_eV": 0.4, "magnetic_order": "antiferromagnetic"}, "notes_on_the_results": {"notes": ["HSE06's state is the lower of two that were found with the d or f orbitals filled differently, by 7 meV per atom.", "HSE06 with spin–orbit coupling isn't set up here for magnets. The change that the coupling makes in r²SCAN+rVV10 would leave a gap of 0.77 eV, but what it does to this partly filled shell there needn't hold in HSE06.", "The remaining notes are on the crystal's structure and ground state.", "Against the structure on which the magnetic orders were first compared, the lowest one's relaxation shifts atoms by up to 0.13 Å."]}, "run_times": {"this_property": ["HSE06 single point with band energies, 2 runs (15 atoms, 18 k-points, bands at 4 k-points, spin-polarised): 5.1 to 5.5 min each on 16 vCPUs (Intel Xeon).", "PBEsol+U single point, 5 runs (15 atoms, 9 k-points, spin-polarised): 23 s to 7.4 min each on 4 vCPUs (Intel Xeon), summing to 14 min.", "PBEsol+U search for the lowest filling of the orbitals (15 atoms, 9 k-points, spin-polarised, light settings): 7.8 min on 4 vCPUs (Intel Xeon).", "Together these used 4.3 vCPU-hours."]}}